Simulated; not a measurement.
{"formula": "Y2ZnSe4", "space_group": "Fd-3m", "property": "point defect", "of": {"defect": "F on Se's site"}, "method": {"name": "r²SCAN+rVV10 supercell at one k-point, searched from several starting structures in PBEsol, corrected for its size, and set against HSE06's band edges", "program": "VASP 6.6.1, with our DFT code for the band edges and the permittivity, and pydefect 0.10.1 for the correction"}, "notes": ["Charges from +1 to −1 were calculated, in a supercell of 56 atoms whose images lie 11.4 Å apart. There, at one mean-value k-point, away from Γ, VASP relaxed ten defect structures with PBEsol, and then, with r²SCAN+rVV10, the best at each charge that the defect held. A relaxation stops, often at its first step in the second functional, once it is predicted to gain under 4 meV more in the first or 8 meV in the second, and that gain is counted. One that runs out of steps may have up to 50 meV left. The size correction (after Kumagai and Oba) uses a static permittivity of 14.6.", "Only the nearest neighbours are listed, so longer bonds may be left out.", "The remaining notes are on the crystal's structure and ground state.", "A real form can lie above another if it is made at high pressure or temperature. DFT can also misrank two forms, as r²SCAN puts rutile above anatase, and hcp Co above bcc."], "caution": "Some of these results are doubtful; see the notes after them.", "values": {"host_band_gap_eV": 1.06, "stable_charges": [1, 0], "transition_levels": [{"charges": "+1/0", "above_valence_band_eV": 1.04, "below_conduction_band_eV": 0.01, "kind": "shallow donor"}], "formation_energy_with_fermi_level_at_valence_band_top_eV": {"+1": -0.63, "0": 0.41}, "formation_energy_with_fermi_level_in_mid_gap_eV": -0.1, "growth_for_these_energies": {"favours_the_defect": "most", "chemical_potentials_from_elements_at_0_K_eV": {"F": -5.06, "Se": -1.66}, "in_equilibrium_with": ["the phases into which the crystal would decompose, in its place", "elemental Zn", "solid Y₂Se₃ from the Materials Project", "solid ZnSe from the Materials Project", "solid YSeF (structure by analogy)"]}}, "structure": {"origin_choice": 2, "cell": {"a": 11.412}, "sites": [["Y", "16c", 0, 0, 0], ["Zn", "8b", 0.375, 0.375, 0.375], ["Se", "32e", 0.2492, 0.2492, 0.2492]], "relaxed_in": "r²SCAN+rVV10", "starting_structure": "a calculated one from the Materials Project"}, "ground_state": {"method": "r²SCAN+rVV10", "program": "our DFT code", "energy_above_hull_meV_per_atom": 47, "magnetic_order": "none"}, "notes_on_the_results": {"notes": ["Aligned by the mean electrostatic potential, HSE06's valence-band top lies 0.28 eV below r²SCAN+rVV10's, and its conduction-band bottom 0.16 eV above r²SCAN+rVV10's, whose gap is 0.62 eV with the supercell's settings. Unless it is said below, a deep level stays put while those edges move, so its depth changes by that edge's shift.", "The level (+1/0) is shallow: no deeper state of its electron was found by a search that began in PBEsol, and a hydrogen-like model with a calculated band mass of 0.22 free-electron masses binds it by roughly 0.014 eV.", "At a charge of +1, it has 3 Y at 2.35 Å, where Se had 1 Zn at 2.49 Å and 3 Y at 2.84 Å (of which 1 Zn is now 4.45 Å away), and lies 1.0 Å off the site, and one Zn atom has moved 0.9 Å away from the defect's site.", "These energies put the crystal 47 meV per atom above its competing phases of other formulas, so it is taken as level with them, which narrows the chemical potentials' range or fixes them.", "At a charge of −1 the extra electrons spread widely from each of the search's usual starting structures that settled in PBEsol, whose conduction band lies too low. So four distorted starting structures were relaxed again at a k-point where that band lies 0.90 eV higher. None gave a settled structure with those electrons localised in the gap. A DX centre isn't ruled out.", "F₂ is taken as no richer than at 1000 K and 1 bar, and all else is at 0 K. With the Fermi level less than 0.63 eV above the valence-band top its energy is below zero, so it would form until it had pushed the Fermi level back.", "The remaining notes are on the crystal's structure and ground state.", "Another structure of this formula, one built by analogy with a form of Y₂ZnS₄, in space group Pnma, lies 24 meV per atom below the crystal.", "At its size, the gap in r²SCAN+rVV10 is typically 20 to 40% too narrow, by our tests, and can be under half the real one."], "on_the_method": {"known_error": "Twenty donors' levels were 0.15 eV from measured ones on average, but the seven deeper than 0.1 eV were 0.4 off and the worst 1.4; formation energies were 0.5 eV off for Schottky and Frenkel pairs, nearly all in halides, and a like calculation of neutral oxygen vacancies was 0.8 eV off."}}, "run_times": {"this_property": ["Our DFT code, r²SCAN single point, 2 runs (14 atoms): 7 s (3×3×3 k-mesh) and 12 s (5×5×5 k-mesh) on 4 vCPUs (AMD EPYC).", "Our DFT code, r²SCAN single point with band energies, 2 runs (14 atoms, 4×4×4 k-mesh): 11 s (bands at 2 k-points) and 21 s (bands at 32 k-points) on 4 vCPUs (AMD EPYC).", "Our DFT code, HSE06 single point (14 atoms, 4×4×4 k-mesh): 40 s on 16 vCPUs (Intel Xeon).", "Our DFT code, r²SCAN single point with band energies (14 atoms, 4×4×4 k-mesh, bands at 4 k-points): 13 s on 4 vCPUs (Intel Xeon).", "Our DFT code, r²SCAN DFPT Γ-point phonons, permittivity and Born charges with their ground state (14 atoms, 5×5×5 k-mesh, 7×7×7 k-mesh for the density and further k-points of its own for the field's response): 74 s on 16 vCPUs (AMD EPYC).", "pydefect, finite-size charge corrections, 9 runs: 2 to 3 s each on 4 vCPUs (Intel Xeon), summing to 22 s.", "Its runs, timed or not, include those on the perfect crystal, and any on an element, but not those behind its hull of competing phases."]}}